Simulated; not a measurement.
{"formula": "BeZnSi2P4", "space_group": "I-4", "property": "surface energy and band edges", "of": {"face": "(0 0 1)", "terminations": ["half a plane of ZnSi, with 2 P at 1.35 Å beneath it as cut", "half a plane of ZnSi, with 2 P at 1.35 Å beneath it as cut"]}, "method": {"name": "r²SCAN on a slab, with HSE06 for the band edges that are marked so", "program": "dft", "known_error": "In our tests on ten faces, ionisation energies were on average 0.4 eV off in HSE06 and 0.8 in r²SCAN, and up to 1.1 and 1.7 too low (MgO), and seven faces' affinities 0.3 and 0.4 eV off on average, and up to 0.9 and 1.2; the surface energy is untested."}, "notes": ["The band edges are the crystal's own, and leave out the face's states in the gap, which either side may hold.", "The cut leaves half of one plane on each side, and a face that ends in a whole plane can have very different values.", "The cut breaks 7.3 Si–P (2.25 Å) and 7.3 Zn–P (2.34 Å) bonds per nm², for the two new faces together.", "The slab's two sides end in the same planes, but their atoms may lie differently, so its energy and stress are their means, and any pair of numbers has one for each.", "The slab is bare and stoichiometric. A learned potential (PET-OMat) chose its cut and starting positions, from which r²SCAN relaxed it, with its middle held. A reconstruction may have been missed.", "The remaining notes are on the crystal's structure and ground state.", "The gap in r²SCAN is typically 20 to 30% too narrow, by our tests."], "caution": "Some of these results are doubtful; see the notes after them.", "structure": {"cell": {"a": 5.242, "c": 10.356}, "sites": [["Be", "2a", 0, 0, 0], ["Zn", "2c", 0, 0.5, 0.25], ["Si", "2b", 0, 0, 0.5], ["Si", "2d", 0, 0.5, 0.75], ["P", "8g", 0.2372, 0.2519, 0.8803]], "relaxed_in": "r²SCAN", "starting_structure": "a calculated one from the Open Quantum Materials Database", "slab": {"atoms": 64, "thickness_A": 20.7, "surface_cell": {"a": 5.24, "b": 10.48, "gamma": 90.0}}}, "values": {"mean_surface_energy_J_per_m2": 1.38, "ionisation_energy_eV": [4.94, 4.96], "electron_affinity_eV": [3.38, 3.4], "ionisation_energy_hse06_eV": [5.12, 5.14], "electron_affinity_hse06_eV": [3.15, 3.17], "empty_surface_states_below_conduction_bottom_eV": 0.71, "mean_tensile_surface_stress_averaged_over_directions_N_per_m": 1.8, "outer_atoms_move_out_from_slab_middle_A": [{"Zn": -0.47, "Si": -0.63}, {"Zn": -0.46, "Si": -0.59}]}, "ground_state": {"method": "r²SCAN", "program": "dft", "energy_above_hull_meV_per_atom": 10, "magnetic_order": "none"}, "notes_on_the_results": {"notes": ["Relaxing forms new P–P bonds of 2.29 Å.", "Another cut of this face gives 1.38 J/m², as the mean of its two sides.", "Another cut of this face, which the learned potential puts about as low or lower, wasn't calculated to the end or failed a check."]}, "run_times": {"this_property": ["The learned potential PET-OMat, first guess at the structure, which DFT may not use (8 atoms): 10 s on 4 vCPUs (AMD EPYC).", "The learned potential PET-OMat, screening and relaxations of candidate slabs, 3 runs (at most 128 atoms): from 57 s (1 face) to 3.6 min (14 faces) on 16 vCPUs (AMD EPYC), summing to 5.5 min.", "r²SCAN single point, 26 runs: from 10 s (16 atoms, 72 k-points) to 4.8 min (80 atoms, 54 k-points, cell with vacuum) on 16 vCPUs, summing to 24 min.", "r²SCAN single point, 6 runs: from 6 s (8 atoms, 112 k-points) to 40 s (32 atoms, 16 k-points, cell with vacuum) on 4 vCPUs (AMD EPYC), summing to 1.7 min.", "r²SCAN relaxation in a fixed cell (24 atoms, 9 k-points, cell with vacuum, 6 steps): 32 s on 4 vCPUs (AMD EPYC).", "r²SCAN relaxation in a fixed cell, 8 runs (cell with vacuum): from 25 s (40 atoms, 9 k-points, 5 steps) to 2.6 min (80 atoms, 24 k-points, 5 steps) on 16 vCPUs (AMD EPYC), summing to 7.6 min.", "r²SCAN single point with band energies, 3 runs (cell with vacuum): from 36 s (40 atoms, 16 k-points, bands at 20 k-points) to 1.7 min (64 atoms, 18 k-points, bands at 22 k-points) on 16 vCPUs (AMD EPYC), summing to 3.6 min.", "r²SCAN single point with band energies, 2 runs (8 atoms, bands at 1 k-point): 9 s (75 k-points) and 9 s (4×4×4 k-mesh) on 4 vCPUs (AMD EPYC).", "HSE06 single point with band energies (8 atoms, 75 k-points, bands at 4 k-points): 15 s on 16 vCPUs (AMD EPYC).", "HSE06 single point, 4 runs (cell with vacuum): from 81 s (24 atoms, 4 k-points) to 31 min (48 atoms, 12 k-points) on 16 vCPUs (AMD EPYC), summing to 68 min.", "Together these used 29 vCPU-hours.", "These runs were for 6 cuts of its faces together."]}}